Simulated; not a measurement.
{"formula": "Sc2RuIn3", "space_group": "P6_3/mmc", "property": "Mössbauer parameters", "of": {"nucleus": "99Ru"}, "method": {"name": "r²SCAN", "program": "dft", "known_error": "In our tests its isomer shifts missed 11 measured ones by 0.06 mm/s on average, of a range of 1.9."}, "notes": ["The parameters are for atoms at rest. Velocities are for the γ ray of 89.4 keV. The coupling is eQVzz, for the excited level's tabulated quadrupole moment Q of +231 mb (Stone, IAEA, INDC(NDS)-0833, 2021).", "The hyperfine field rests on the calculated magnetic order, leaves out its orbital and dipolar parts, which can be as large, and isn't given as a value. In our tests on two oxides, with parallel spins, it was 0.9 and 2.9 times the measured one.", "The isomer shift is against Ru metal, from the density at the nucleus by a straight line that is fitted to the measured shifts of 11 sites. Four of those are complex ions, which we calculated in salts of our own choice. We haven't compared this nucleus's calculated couplings with measured ones.", "Spin–orbit coupling is left out, which can move the gradients at and beside In. In our tests it moved some heavy elements' by next to nothing, and Bi's in Bi₂Se₃ by over half.", "The gradients are those of the magnetic state, whose order, uneven filling of the orbitals or slight distortion can give a site a gradient or an asymmetry that the structure's symmetry forbids."], "caution": "The crystal's structure or ground state is in some doubt; see the notes after the results.", "structure": {"cell": {"a": 5.681, "c": 8.868}, "sites": [["Sc", "4f", "1/3", "2/3", 0.0523], ["Ru", "2a", 0, 0, 0], ["In", "6h", 0.833, 0.666, 0.25]], "relaxed_in": "r²SCAN", "starting_structure": "a calculated one from the Alexandria database"}, "values": {"sites": {"Ru": {"isomer_shift_mm_per_s": -0.55, "quadrupole_coupling_mm_per_s": -0.13, "Vzz_1e21_V_per_m2": -1.71, "asymmetry": 0, "Vzz_axis": "along c", "contact_hyperfine_field_T": null}}}, "ground_state": {"method": "r²SCAN", "program": "dft", "energy_above_hull_meV_per_atom": 131, "magnetic_order": "ferromagnetic", "kind_of_order_is_decided_in_this_method": false}, "notes_on_the_results": {"notes": ["At Ru the calculation gives a contact hyperfine field of +1.5 T, counted as positive along the crystal's net spin moment.", "By Löwdin's projections, Ru's d orbitals hold 7.56 electrons, and dxy + dx²−y² − (dxz + dyz)/2 − dz² is −0.02, with z along the axis of Vzz. These counts move charge from anions to cations, so they compare only between sites with like neighbours, and to about 0.03 electron. A positive imbalance makes Vzz more positive, but uneven p orbitals, which aren't counted, often outweigh it.", "The remaining notes are on the crystal's structure and ground state.", "The magnetic order is undecided, since the lowest states are too close to rank with confidence. DFT often gives a metal weak moments that the real one lacks, so this one's may not be real."]}, "run_times": {"this_property": ["r²SCAN single point with electric field gradients, 2 runs (12 atoms, spin-polarised): 12 s (486 k-points) and 18 s (847 k-points) on 16 vCPUs (AMD EPYC).", "r²SCAN single point (12 atoms, 600 k-points, spin-polarised): 53 s on 16 vCPUs (Intel Xeon).", "Together these used 22 vCPU-minutes."]}}